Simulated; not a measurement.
{"title": "On bare amorphous Al₂O₃, one Al atom takes 3 acac", "sort": "removal by an acid", "process": "A model of a step in thermal atomic layer etching. Materials and reagents are varied systematically, so this pair needn't be a known or workable etch.", "surface": "bare amorphous Al₂O₃. The reacting atom is one of the top Al atoms, chosen for its low coordination. It starts with 3 O as neighbours.", "notation": "Each energy is that of its equation's right side less the left, so it's negative where energy is released. What isn't in square brackets is a gas. acac is acetylacetonate.", "series": [{"series": "On oxides, a metal atom takes 3 acac", "what_changes": "the surface", "here": "bare amorphous Al₂O₃"}, {"series": "On bare amorphous Al₂O₃, one Al atom takes 3 of an anionic ligand", "what_changes": "the ligand", "here": "acac"}, {"series": "On bare amorphous Al₂O₃, one Al atom takes one acac after another", "what_changes": "their number", "here": 3}, {"series": "On oxides, a metal atom takes as many acac as its valence", "what_changes": "the surface", "here": "bare amorphous Al₂O₃"}], "method": {"slab": "The slab was cut from a glass that the learned potential PET-MAD-S 1.6 quenched from the melt, and that r²SCAN+rVV10 relaxed to zero stress. Its lower part is held, and carries three split water molecules. That potential placed the water, and annealed the slab, and r²SCAN+rVV10 then chose among several forms. For this record DFT relaxed all but the 52 held atoms of the slab's 99 (Al₃₆H₆O₅₇), in a periodic cell of 10.36 by 10.70 Å at 90° (1.11 nm²) that is 30 Å high.", "dft": "Plane-wave PAW DFT in our DFT code, with a cutoff of 570 eV (around which the plane waves fade out), the Γ point alone, Gaussian smearing of 0.02 eV and a dipole correction. Each gas is one molecule in a box, at the same cutoff. Structures were converged on r²SCAN+rVV10's own forces, to 0.03 eV/Å unless a doubt says otherwise, by our optimiser, in which a learned potential only chooses the next point. Each energy is then a single point with a search for lower electronic states, magnetic ones included. The values in HSE06-D3(BJ), rev-vdW-DF2, RPBE and ωB97M-V are such single points on r²SCAN+rVV10's structures, and not those methods' own minima or saddles. RPBE has no dispersion term, so can put a state that dispersion binds, as it does a large adsorbed molecule, far too high.", "search": "Each changed surface was searched with the potential PET-MAD-S 1.6, learned from r²SCAN without spin, with D3(BJ) added, in 576 to 768 relaxations from random starts, short hot dynamics, ligands placed anew, hops of anions and hops of protons. Only forms in which every ligand is whole and bonded to the reacting atom, and no other metal atom has moved by over 1.6 Å, were counted. Those counts include a deeper search, from new starts and with more moves of anions, for the surface with 2 acac on its Al atom and 2 H on its O atoms, the surface with 3 acac on its Al atom and 3 H on its O atoms and the surface without its Al atom and with 3 H in its place. The vacancy was also searched without the limit on moves, which gained 0.1 eV at most. Molecules' shapes and spins were searched with the learned potential OrbMol-v2. DFT relaxed the lowest one or few of each, and its own lowest is given. A lower form may exist."}, "known_errors": ["This sort missed our check against whether acetylacetone etches oxide powders continuously, a little or not at all, which tests only an order. Over 9 cases, the energy of an atom's whole removal from one flat face in r²SCAN+rVV10 put 7 of 20 like pairs (35%) in the measured order, where the mark was 75% and chance gives 50%. So these energies alone don't tell which oxides an acid etches. No other acid was tested. Split afterwards, 4 of 6 pairs of one valence were right, but only 3 of the other 14. The likely reason is that these energies lack the entropy of the gas that is used up, and so favour a metal that takes more ligands.", "A search with twice the effort and another seed led DFT to a form of one of the changed surfaces over 0.1 eV lower in 11 of 46 repeated cases (by up to 1.33 eV). Those repeats were made without any deeper search. On halides, slabs with 1.5 to 2.1 times the atoms changed 12 cases' energies by 0.076 eV on average (2.1% of their mean size), and by at most 0.22. VASP, on the same structures and where it found the same total moments, changed 26 cases' energies by 0.035 eV on average (1.3% of their mean size), and by at most 0.18. A finer k-mesh changed 24 cases' energies by 0.007 eV on average (0.2% of their mean size), and by at most 0.08.", "With two or more ligands on the atom, one search alone can miss a far lower form. ", "Molecules and crystals passed our check of the changes between like cases, against measured or tabulated enthalpies, which include the vibrations that these energies lack. r²SCAN+rVV10's mean errors, with their shares of the enthalpies' mean size, were 0.17 eV (5%) for 19 sublimations of halides, 0.10 eV (9%) for 13 gaseous dimers and adducts, 0.31 eV (33%) for 9 gas reactions that each exchange two to four F for Cl (half of it from InF₃ alone) and 0.33 eV (35%) for 4 reactions that form gaseous acetylacetonates. In the first two groups its values mostly lie above the enthalpies. On r²SCAN+rVV10's structures the four shares were 4, 8, 50 and 52% in HSE06-D3(BJ); 11, 10, 39 and 46% in rev-vdW-DF2; 43, 42, 41 and 53% in RPBE; 4, 5, 35 and 24% in ωB97M-V.", "Energies are electronic ones, extrapolated to no smearing, with no zero-point, thermal or entropy terms and no spin–orbit coupling. They hold for this slab and coverage, and the slab's size wasn't varied for this case.", "These are differences between minima. No barrier was calculated, nor any decomposition of the ligands, and each gas is the one written molecule, though some would condense or form larger ones."], "doubts": ["This is one patch of 1.1 nm² of one glass, whose sites differ from each other and from other patches'.", "Some of these results are doubtful; see the notes after them."], "values": [{"quantity": "energy to take up the last ligand from its acid", "definition": "[the surface with 2 acac on its Al atom and 2 H on its O atoms] + Hacac → [the surface with 3 acac on its Al atom and 3 H on its O atoms]", "eV": {"r²SCAN+rVV10": -1.17, "HSE06-D3(BJ)": -1.12, "rev-vdW-DF2": -1.07, "RPBE": 0.4, "ωB97M-V": -1.4}, "agreement": "The 4 methods with dispersion agree on the sign, and span 0.33 eV, or 28% of r²SCAN+rVV10's value. RPBE, without dispersion, has the opposite sign to r²SCAN+rVV10."}, {"quantity": "energy for the atom to leave with its ligands", "definition": "[the surface with 3 acac on its Al atom and 3 H on its O atoms] → [the surface without its Al atom and with 3 H in its place] + Al(acac)₃", "eV": {"r²SCAN+rVV10": 2.48, "HSE06-D3(BJ)": 2.65, "rev-vdW-DF2": 2.19, "RPBE": -0.53, "ωB97M-V": 2.82}, "agreement": "The 4 methods with dispersion agree on the sign, and span 0.63 eV, or 25% of r²SCAN+rVV10's value. RPBE, without dispersion, has the opposite sign to r²SCAN+rVV10."}, {"quantity": "energy of the whole removal from this site", "definition": "[the starting surface] + 3 Hacac → [the surface without its Al atom and with 3 H in its place] + Al(acac)₃", "eV": {"r²SCAN+rVV10": -3.95, "HSE06-D3(BJ)": -3.63, "rev-vdW-DF2": -3.5, "RPBE": -2.62, "ωB97M-V": -3.93}, "agreement": "The 4 methods with dispersion agree on the sign, and span 0.45 eV, or 11% of r²SCAN+rVV10's value. RPBE, without dispersion, has the same sign as r²SCAN+rVV10."}], "notes": ["In the search for the surface with 2 acac on its Al atom and 2 H on its O atoms, the learned potential met a form 0.48 eV below its own lowest, in which a ligand was no longer bonded to the reacting atom, and which DFT didn't calculate. That form was passed over, so the state may be metastable.", "With 3 acac, 1 of the surface's own O has changed site. That state's energy includes this, on which the methods can differ much.", "With 3 acac, the Al atom has moved 3.6 Å from its site, and is already partly removed.", "Around the vacancy, 1 of the surface's own O has changed site. That state's energy includes this, on which the methods can differ much."], "states": {"about": "All of these are r²SCAN+rVV10's, unless a key names another method. An atom's number is its place in the cell, and a bonded neighbour is any atom within about 1.3 times the sum of the covalent radii. A slab's gap and edges are those of the whole thin slab at its k-points, surface states and underside included, so they aren't the material's own. Where a molecule has no bound empty level, its LUMO is a state of its box. The dipole is the whole cell's, and is positive where its positive end is on top. Numbers differ from state to state. Positions are those of the reacting atom, its ligands and their bonded neighbours, or of the atoms around a vacancy, with the vacuum along +z.", "each": [{"state": "the starting surface", "formula": "Al₃₆H₆O₅₇", "bonded_neighbours_Å": {"Al88": "O71 1.67, O82 1.67, O61 1.76"}, "bonds_that_tie_it_to_the_surface_Å": {"Al88": [1.67, 1.67, 1.76]}, "bader_charges_e": {"Al88": 2.54}, "gap_eV": {"r²SCAN+rVV10": 4.33, "HSE06-D3(BJ)": 5.39}, "band_edges_from_the_vacuum_eV": {"r²SCAN+rVV10": {"highest_filled": -7.2, "lowest_empty": -2.87}, "HSE06-D3(BJ)": {"highest_filled": -8.03, "lowest_empty": -2.64}}, "dipole_e_Å": -0.65, "positions_Å": "O61 0.70 5.59 14.79; O71 -1.60 6.80 16.09; O82 1.18 8.15 15.52; Al88 -0.02 6.99 15.59"}, {"state": "the surface with 2 acac on its Al atom and 2 H on its O atoms", "formula": "Al₃₆C₁₀H₂₂O₆₁", "other_starts_relaxed_by_dft_lie_higher_by_eV": [0.3, 0.3, 0.33, 0.41], "bonded_neighbours_Å": {"Al88": "O61 1.83, O71 1.88, O121 1.89, O115 1.90, O100 1.94, O82 2.06", "H114": "O82 0.96", "H129": "O71 0.96"}, "bonds_that_tie_it_to_the_surface_Å": {"Al88": [1.83, 1.88, 2.06]}, "ligands'_bonds_to_metal_atoms_Å": ["acac: O100–Al88 1.94, O106–Al75 1.78", "acac: O115–Al88 1.90, O121–Al88 1.89"], "rise_from_its_starting_place_Å": 0.83, "bader_charges_e": {"Al88": 2.62, "O100": -1.31, "O106": -1.39, "O115": -1.34, "O121": -1.35, "sum over the ligands": -1.77}, "gap_eV": {"r²SCAN+rVV10": 3.32, "HSE06-D3(BJ)": 4.49}, "dipole_e_Å": 0.61}, {"state": "the surface with 3 acac on its Al atom and 3 H on its O atoms", "formula": "Al₃₆C₁₅H₃₀O₆₃", "other_starts_relaxed_by_dft_lie_higher_by_eV": [0.02, 0.04, 0.43, 0.53, 0.54, 0.58], "bonded_neighbours_Å": {"Al88": "O90 1.84, O122 1.86, O130 1.87, O136 1.88, O102 1.92, O116 1.96", "H100": "O82 0.98", "H101": "O61 0.96", "H144": "O69 0.97"}, "bonds_that_tie_it_to_the_surface_Å": {"Al88": [1.84]}, "ligands'_bonds_to_metal_atoms_Å": ["acac: O102–Al75 1.89, O102–Al88 1.92", "acac: O116–Al88 1.96, O116–Al89 2.00, O122–Al88 1.86", "acac: O130–Al88 1.87, O136–Al88 1.88"], "rise_from_its_starting_place_Å": 1.82, "bader_charges_e": {"Al88": 2.61, "O102": -1.45, "O108": -1.22, "O116": -1.42, "O122": -1.32, "O130": -1.35, "O136": -1.33, "sum over the ligands": -2.66}, "gap_eV": {"r²SCAN+rVV10": 2.53, "HSE06-D3(BJ)": 3.72}, "band_edges_from_the_vacuum_eV": {"r²SCAN+rVV10": {"highest_filled": -4.54, "lowest_empty": -2.01}, "HSE06-D3(BJ)": {"highest_filled": -5.35, "lowest_empty": -1.62}}, "dipole_e_Å": 1.11, "positions_Å": "O61 1.36 7.85 15.42; O69 2.65 3.58 15.28; Al75 -1.26 2.26 15.44; O82 0.80 5.36 14.63; Al88 -1.59 4.28 17.41; Al89 -2.76 5.48 15.05; O90 -1.66 4.09 15.58; H100 0.67 6.32 14.78; H101 0.83 8.66 15.35; O102 -0.96 2.47 17.30; C103 -0.93 1.44 18.16; C104 -2.17 1.25 18.98; C105 0.13 0.60 18.26; C106 1.38 0.69 17.52; C107 2.44 -0.30 17.91; O108 1.58 1.49 16.61; H109 -3.02 1.13 18.30; H110 -2.36 2.14 19.59; H111 -2.08 0.38 19.63; H112 0.05 -0.19 19.00; H113 2.37 -0.60 18.96; H114 3.43 0.10 17.69; H115 2.33 -1.18 17.27; O116 -2.25 6.05 16.90; C117 -1.72 7.17 17.36; C118 -2.61 8.36 17.42; C119 -0.42 7.21 17.81; C120 0.49 6.12 17.77; C121 1.93 6.34 18.05; O122 0.15 4.93 17.50; H123 -3.32 8.36 16.59; H124 -3.21 8.29 18.34; H125 -2.03 9.28 17.44; H126 -0.03 8.18 18.10; H127 2.25 5.63 18.82; H128 2.50 6.11 17.14; H129 2.16 7.36 18.35; O130 -1.64 4.60 19.25; C131 -2.67 4.85 19.98; C132 -2.36 5.44 21.32; C133 -3.98 4.59 19.60; C134 -4.27 3.95 18.39; C135 -5.66 3.52 18.04; O136 -3.37 3.69 17.54; H137 -1.68 4.78 21.86; H138 -3.26 5.61 21.92; H139 -1.84 6.39 21.18; H140 -4.79 4.82 20.29; H141 -6.02 4.14 17.21; H142 -6.35 3.60 18.87; H143 -5.63 2.50 17.65; H144 1.90 3.26 15.80"}, {"state": "Hacac", "formula": "C₅H₈O₂", "bonded_neighbours_Å": {"H1": "O8 1.03"}, "bader_charges_e": {"H1": 0.65, "O8": -1.2}}, {"state": "the surface without its Al atom and with 3 H in its place", "formula": "Al₃₅H₉O₅₇", "other_starts_relaxed_by_dft_lie_higher_by_eV": [0.63, 0.64, 0.72, 0.78, 0.79], "bonded_neighbours_Å": {"H99": "O71 0.96", "H100": "O82 1.01", "H101": "O61 0.96", "O61": "H101 0.96, Al73 1.76", "O82": "H100 1.01, Al80 1.75, Al54 1.78", "Al54": "O79 1.78, O82 1.78, O56 1.88, O42 1.93, O89 1.96", "Al80": "O69 1.67, O82 1.75, O46 1.79, O76 1.82", "Al73": "O85 1.70, O61 1.76, O57 1.81, O76 1.83", "Al88": "O89 1.73, O56 1.75, O81 1.78, O78 1.82", "Al75": "O89 1.80, O71 1.81, O77 1.82, O79 1.85, O67 1.91", "Al63": "O48 1.81, O79 1.82, O66 1.86, O52 1.86, O77 1.94"}, "gap_eV": {"r²SCAN+rVV10": 4.41, "HSE06-D3(BJ)": 5.43}, "dipole_e_Å": -0.17, "positions_Å": "Al54 9.90 4.70 13.91; O61 11.55 8.04 15.50; Al63 10.73 1.31 13.69; O71 7.02 2.21 15.61; Al73 13.11 8.31 14.74; Al75 8.63 2.67 14.93; Al80 12.75 5.33 14.39; O82 11.09 5.69 14.79; Al88 7.49 5.47 14.79; H99 6.67 2.26 16.50; H100 10.97 6.64 15.09; H101 11.05 8.84 15.70"}, {"state": "Al(acac)₃", "formula": "AlC₁₅H₂₁O₆", "bonded_neighbours_Å": {"Al1": "O8 1.88, O2 1.88, O36 1.88, O16 1.88, O30 1.88, O22 1.88"}, "bader_charges_e": {"Al1": 2.62, "O2": -1.32, "O8": -1.32, "O16": -1.32, "O22": -1.32, "O30": -1.32, "O36": -1.32}, "homo_lumo_gap_eV": {"r²SCAN+rVV10": 3.59, "HSE06-D3(BJ)": 4.42}, "positions_Å": "Al1 10.84 9.76 11.18; O2 11.13 9.95 13.03; C3 12.07 9.47 13.73; C4 12.01 9.80 15.20; C5 13.12 8.70 13.23; C6 13.22 8.37 11.87; C7 14.37 7.53 11.39; O8 12.39 8.73 10.98; H9 12.02 10.88 15.32; H10 12.83 9.36 15.76; H11 11.06 9.44 15.60; H12 13.87 8.33 13.91; H13 13.98 6.63 10.92; H14 15.05 7.25 12.19; H15 14.91 8.08 10.62; O16 9.86 8.18 11.48; C17 8.62 8.04 11.68; C18 8.15 6.63 11.88; C19 7.70 9.10 11.73; C20 8.09 10.43 11.56; C21 7.06 11.53 11.63; O22 9.28 10.81 11.35; H23 8.40 6.05 10.99; H24 7.08 6.57 12.06; H25 8.69 6.19 12.71; H26 6.66 8.88 11.91; H27 7.09 12.09 10.70; H28 7.34 12.22 12.43; H29 6.06 11.15 11.80; O30 10.51 9.58 9.33; C31 10.87 10.33 8.38; C32 10.44 9.91 7.01; C33 11.63 11.50 8.55; C34 12.07 11.94 9.80; C35 12.88 13.19 9.92; O36 11.83 11.34 10.89; H37 9.35 9.84 6.99; H38 10.82 8.91 6.81; H39 10.77 10.59 6.24; H40 11.89 12.08 7.67; H41 12.35 13.90 10.56; H42 13.08 13.66 8.95; H43 13.83 12.96 10.41"}]}, "notes_on_the_results": {"doubts": ["In the surface with 3 acac on its Al atom and 3 H on its O atoms the ligands come within 2.4 Å of their periodic images, so its energy is that of a crowded layer."]}, "run_times": ["r²SCAN+rVV10 relaxation in our DFT code, with the learned potential PET-MAD choosing the steps, 25 runs (99 to 144 atoms): 27 to 329 s each on 16 vCPUs (AMD EPYC, AMD EPYC 9755, Intel Xeon, Intel Xeon 6975P-C).", "r²SCAN+rVV10 single point in our DFT code, with a search for lower electronic states, 25 runs (99 to 144 atoms): 37 to 323 s each on 16 vCPUs (AMD EPYC, Intel Xeon).", "search for low forms with the learned potential PET-MAD and D3(BJ), 9 runs (101 to 144 atoms): 1,604 to 13,059 s each on 16 vCPUs (AMD EPYC, Intel Xeon).", "search for low forms with the learned potential PET-MAD and D3(BJ), 2 runs (99 atoms): 2,168 to 2,262 s each on 32 vCPUs (AMD EPYC).", "rev-vdW-DF2 single point in our DFT code, with a search for lower electronic states, 5 runs (99 to 144 atoms): 28 to 135 s each on 16 vCPUs (AMD EPYC, Intel Xeon).", "RPBE single point in our DFT code, with a search for lower electronic states, 5 runs (99 to 144 atoms): 25 to 96 s each on 16 vCPUs (AMD EPYC, AMD EPYC 9755, Intel Xeon).", "HSE06-D3(BJ) single point in our DFT code, with a search for lower electronic states (99 atoms): 18 s on one H200.", "ωB97M-V single point in our DFT code, with a search for lower electronic states (99 atoms): 24 s on one H200.", "HSE06-D3(BJ) single point in our DFT code, with a search for lower electronic states, 4 runs (101 to 144 atoms): 112 to 294 s each on 16 vCPUs (AMD EPYC, Intel Xeon).", "ωB97M-V single point in our DFT code, with a search for lower electronic states, 4 runs (101 to 144 atoms): 467 to 977 s each on 16 vCPUs (AMD EPYC, Intel Xeon).", "search for a molecule's low forms with the learned potential OrbMol-v2, 2 runs (15 to 43 atoms): 105 to 1,112 s each on 8 vCPUs (AMD EPYC).", "r²SCAN+rVV10 relaxation of a molecule in our DFT code, with the learned potential OrbMol-v2 choosing the steps, 2 runs (15 to 43 atoms): 28 to 511 s each on 16 vCPUs (AMD EPYC).", "r²SCAN+rVV10 single point of a molecule in our DFT code, with a search for lower electronic states (15 atoms): 48 s on 8 vCPUs (AMD EPYC).", "rev-vdW-DF2 single point of a molecule in our DFT code, with a search for lower electronic states (15 atoms): 30 s on 8 vCPUs (AMD EPYC).", "RPBE single point of a molecule in our DFT code, with a search for lower electronic states (15 atoms): 18 s on 8 vCPUs (AMD EPYC).", "HSE06-D3(BJ) single point of a molecule in our DFT code, with a search for lower electronic states (15 atoms): 13 s on one H200.", "ωB97M-V single point of a molecule in our DFT code, with a search for lower electronic states, 2 runs (15 to 43 atoms): 21 to 31 s each on one H200.", "r²SCAN+rVV10 single point of a molecule in our DFT code, with a search for lower electronic states (43 atoms): 74 s on 16 vCPUs (AMD EPYC).", "rev-vdW-DF2 single point of a molecule in our DFT code, with a search for lower electronic states (43 atoms): 47 s on 16 vCPUs (AMD EPYC).", "RPBE single point of a molecule in our DFT code, with a search for lower electronic states (43 atoms): 28 s on 16 vCPUs (AMD EPYC).", "HSE06-D3(BJ) single point of a molecule in our DFT code, with a search for lower electronic states (43 atoms): 22 s on one H100."]}